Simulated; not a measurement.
{"property": "adsorption energy", "adsorbate": "CH4", "adsorbate_name": "methane", "adsorbate_formula": "CH4", "surface": "bare β-Mo₂N(001)", "series": ["Adsorption of the hydrides of C, N, O and F on bare β-Mo₂N(001), changing the element", "Adsorption of CH4 on the bare (100) faces of cubic nitrides and carbides, changing the compound"], "definition": "The energy of the slab with one adsorbate, less those of the relaxed clean slab and the free adsorbate, so that a negative one means binding. It has no zero-point, thermal or spin–orbit term.", "method": "Plane-wave PAW DFT, with a dipole correction and Gaussian smearing of 0.2 eV, extrapolated to none. r²SCAN+rVV10 relaxed the slabs at a cutoff of 570 eV with a shifted 2×2 mesh, and their energies are single points with a Γ-centred 3×3 mesh. rev-vdW-DF2 and vdW-DF2 each relaxed the lowest structure and its references again, with no search of its own (so a looser form may be lower in it) and with the slab scaled to its own lattice, at 510 eV (570 for vdW-DF2). The free adsorbate is in a box, at Γ with 0.01 eV of smearing. The DFT code's cutoffs are the middle of a smooth edge, and its single points have its search for lower electronic states. The slab's runs have no spin, though r²SCAN+rVV10 would lower the clean one's free energy at this smearing by 0.04 eV by making it magnetic, which is probably an artefact.", "slab": "The slab was cut from the bulk crystal, with 4 atomic layers. The lowest 2 are held at the bulk's places. The best arrangements from annealing with the learned potential PET-MAD-S were at most 0.01 eV lower in DFT. Its cell has 64 Mo and 32 N, and one adsorbate on one side, which is 0.69 per nm².", "search": "The learned potential PET-MAD with D3 and another learned potential proposed poses from 208 starts and 48 further moves. DFT took a few steps in 10 trials, and went on to relax 4. The search was for the whole molecule, and didn't look for its reactions, whose products may lie much lower. Starts were put in contact, so a barrier may lie between the gas and a structure here.", "known_errors": "Against 5 measured energies of small molecules on RuO₂, IrO₂ and TiN, r²SCAN+rVV10 failed our check. It missed them by 0.47 eV on average (41% of their mean), mostly binding too strongly. The other methods' errors in the energies were 31% in rev-vdW-DF2, 17% in vdW-DF2 and 36% in RPBE. Against the RPA on its own structures, on Cu, Ru, Mo and TiN, r²SCAN+rVV10 bound molecules more strongly by 0.42 eV on average (44%, in 38 cases), and atoms and radicals by 0.45 eV (12%, in 17). rev-vdW-DF2 did so by 21% and 13%. In 70 random cases, two searches that were at least as thorough as this one differed by over 0.05 eV in five (by up to 1.2 eV, or about 50%), and in a sixth only one of them found a minimum with the molecule whole. So a lower structure is missed in a few per cent or more. In 25 cases, 1.3 to 2 times the area moved the energy by 0.02 eV on average (1%), and 0.19 at most. On ten metallic faces two more held layers moved CO's and O's energies by 0.06 eV on average (2%), and by 0.13 at most.", "notes": ["The energies here count from a higher, metastable form."], "adsorption_energy_eV": {"r²SCAN+rVV10": -0.26, "rev-vdW-DF2": -0.19, "vdW-DF2": -0.14}, "agreement": "The 3 functionals agree on the sign. They span 0.12 eV, or 46% of r²SCAN+rVV10's value.", "in_r²SCAN+rVV10": {"geometry": {"about": "A bond here is a distance within 0.4 Å of the sum of two covalent radii, or 0.3 Å with H, and a partial one within about 0.7 Å.", "binding": "Its C is near enough to the surface's Mo for a long or partial bond.", "bonds_to_the_surface": {"adsorbate C (which had bonds to 4 H) to surface Mo (which had 3 N among its neighbours)": {"ang": [2.86], "bond_index_ICOBI": [0.07]}}, "height_of_its_lowest_C_over_the_outermost_Mo_and_N_ang": 2.73, "its_most_changed_bonds_free_and_adsorbed_ang": {"C–H": [[1.087, 1.099], [1.088, 1.099], [1.088, 1.088], [1.087, 1.087]]}, "largest_move_in_the_slab_but_for_H_ang": {"N": 0.03}, "shortest_distance_to_its_periodic_images_ang": 10.78}, "parts_of_the_energy_eV": {"straining_the_slab": 0.02, "straining_the_adsorbate": 0.02, "joining_the_two_in_those_shapes": -0.3}, "rVV10's_term_within_the_whole_eV": -0.16, "bader_charges_e": {"net_on_the_adsorbate's_atoms": -0.04, "at_its_closest_bonds_before_and_after": {"adsorbate C (which had bonds to 4 H)": [0.02, -0.06], "surface Mo (which had 3 N among its neighbours)": [0.94, 0.99]}}, "dipole_of_the_free_adsorbate_debye": 0.0, "work_function_clean_and_covered_eV": [3.79, 3.57], "d_band_centre_of_the_clean_site_from_the_fermi_level_eV": {"Mo": -0.35}, "vibrations": {"about": "Harmonic and unscaled. The slab is fixed. Modes against the surface are rough, and those under 100 cm⁻¹ aren't listed.", "free_per_cm": [3151, 3149, 3149, 3031, 1561, 1561, 1326, 1325, 1325], "adsorbed_per_cm": [3161, 3100, 2994, 2916, 1562, 1526, 1332, 1330, 1254, 204, 173, 137], "change_of_zero_point_energy_on_adsorption_eV": 0.02}, "other_relaxed_structures": [{"binding": "Its H is near enough to the surface's Mo for a long or partial bond.", "closest_bonds": ["adsorbate H (which had bonds to 1 C) to surface Mo (which had 3 N among its neighbours), 2.51 Å"], "energy_from_the_same_zero_eV": -0.26}, {"binding": "No atom of it is within bonding distance of the surface, and it has no ordinary hydrogen bond.", "energy_from_the_same_zero_eV": -0.24}], "structure": {"about": "In Å, from the slab's nearest atom, with z along the outward normal.", "cell_ang": [[12.014, 0.0, 0.0], [0.0, 12.014, 0.0], [0.0, 0.0, 23.0]], "adsorbate": ["C 0.00 0.01 2.86", "H 0.64 -0.65 2.25", "H -0.66 0.65 2.25", "H 0.64 0.65 3.46", "H -0.63 -0.63 3.48"], "nearest_atoms_of_the_slab": ["Mo 0.00 0.00 0.00", "N -1.51 -1.51 0.25", "N 1.51 1.51 0.25", "Mo -3.01 -0.01 -0.12", "Mo -0.01 -3.01 -0.12", "Mo 3.01 0.01 -0.12", "Mo 0.01 3.01 -0.12", "Mo -3.00 3.00 -0.02", "Mo 3.00 -3.00 -0.02", "Mo 1.50 -1.50 -1.77"]}}, "as_the_other_functionals_relaxed_it": {"rev-vdW-DF2": {"lattice_longer_by_percent": 0.3, "distance_from_its_C_to_Mo_ang": 2.91}, "vdW-DF2": {"lattice_longer_by_percent": 2.9, "binding": "No atom of it is within bonding distance of the surface, and it has no ordinary hydrogen bond.", "distance_from_its_H_to_Mo_ang": 3.05}}, "orbital_levels_from_the_vacuum_eV": {"about": "An empty level within 1.2 eV of the vacuum is left out.", "r²SCAN+rVV10": {"free_adsorbate": {"highest_filled": -9.78}}}, "runs_below": "They are those on the slab with its adsorbate, and any that ran out of memory. The references' had like inputs, and are left out with their warnings. The first steps were stopped after six on purpose, which the DFT code can call a failure.", "run_times": ["relaxations with a learned potential, and not DFT (101 atoms): 15 s on one shared H100.", "search for poses with the learned potential PET-MAD-S 1.6.0 and D3 (101 atoms): 661 s on 16 vCPUs (Intel Xeon).", "r²SCAN+rVV10 first steps from several poses in the DFT code, 3 runs (101 atoms): 976 to 3,367 s each on 8 vCPUs (AMD EPYC, Intel Xeon).", "r²SCAN+rVV10 relaxation (101 atoms): 299 s on 8 vCPUs (Intel Xeon).", "r²SCAN+rVV10 forces at displaced structures, for vibrations, in the DFT code (101 atoms): 5,125 s on 8 vCPUs (Intel Xeon).", "r²SCAN+rVV10 single point, 4 runs (101 atoms): 230 to 943 s each on 16 vCPUs (AMD EPYC, Intel Xeon).", "rev-vdW-DF2 relaxation (101 atoms): 155 s on 8 vCPUs (AMD EPYC).", "rev-vdW-DF2 single point (101 atoms): 138 s on 16 vCPUs (Intel Xeon).", "vdW-DF2 relaxation (101 atoms): 725 s on 8 vCPUs (AMD EPYC).", "vdW-DF2 single point (101 atoms): 163 s on 16 vCPUs (Intel Xeon)."]}